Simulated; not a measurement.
{"formula": "MoFeP", "space_group": "P2_1/m", "property": "orbital make-up of the electronic states", "method": {"name": "r²SCAN, with Löwdin's projections of the states", "program": "our DFT code", "known_error": "In our tests on 61 crystals, our DFT code and VASP agreed within 0.05 eV on a centre and 1 point on a share nine times in ten, but another choice of orbitals often changes a share by 10 to 60% of itself, and typically moves a centre by 0.1 eV, or by 0.3 for an early metal's d and 0.7 for a metal's p."}, "notes": ["Our DFT code projects the states on free atoms' orbitals, made orthogonal by Löwdin's method, and our own script averages over energy, so counts and shares are approximate.", "A shell's centre is the mean energy of the middle 80% of its filled states, over all its element's atoms, and its marks are the means around their 10% and 90% points. Its count includes its share of the bonds, so a formally empty shell has one too.", "Energies are from the Fermi level, and states are counted down to −12 eV, or −17 for Mo 4d and P 3p. A shell may have gaps between its marks, so its centre is a mean and needn't be a level. Weight in a distant band can pull a mark far out, and the centre too.", "Densities of states are of both spins, and are converged to about 5%, except beside narrow peaks and in dips. Those at the Fermi level are averaged over about 0.1 eV, so beside a steep edge they take in its tail.", "The rest of the states lies in shells that aren't named, such as most elements' outer s, or in no orbital, as between the atoms. Most metals' empty p shells aren't projected on, so their neighbours' counts and shares take in part of that weight.", "The remaining notes are on the crystal's structure and ground state.", "r²SCAN puts the magnetic metals Cr, Fe and Co too low in energy beside many of their compounds, so one that has been made can seem unstable, most of all where that element is among its competing phases.", "r²SCAN can give a metal moments that are too large, or that the real one lacks, and can choose the wrong order."], "caution": "The crystal's structure or ground state is in some doubt; see the notes after the results.", "values": {"filled_shells": {"Mo 4d": {"electrons_per_atom": 5.4, "centre_eV": -3.17, "lower_mark_eV": -7.4, "upper_mark_eV": -0.5}, "Fe 3d": {"electrons_per_atom": 7.0, "centre_eV": -2.22, "lower_mark_eV": -5.0, "upper_mark_eV": -0.6}, "P 3p": {"electrons_per_atom": 3.5, "centre_eV": -5.74, "lower_mark_eV": -7.5, "upper_mark_eV": -3.2}}, "states_at_the_fermi_level_per_eV_per_atom": 0.53, "mean_states_per_eV_per_atom_in_ranges_from_the_fermi_level": {"−1.5 to 0 eV": 0.9, "−0.3 to 0 eV": 0.64, "0 to 0.3 eV": 0.6, "0 to 1.5 eV": 0.73}, "shares_at_the_fermi_level_percent": {"Mo 4d": 48, "Fe 3d": 44, "P 3p": 3, "the rest": 5}, "states_at_the_fermi_level_per_eV_per_atom_of_its_element": {"Mo 4d": 0.76, "Fe 3d": 0.7, "P 3p": 0.05}}, "structure": {"cell": {"a": 5.846, "b": 3.675, "c": 10.113, "beta": 90.39}, "sites": [["Mo", "2e", 0.026, 0.25, 0.2107], ["Mo", "2e", 0.5283, 0.25, 0.1207], ["Mo", "2e", 0.6478, 0.25, 0.4164], ["Fe", "2e", 0.0144, 0.25, 0.5885], ["Fe", "2e", 0.139, 0.25, 0.9596], ["Fe", "2e", 0.6374, 0.25, 0.7076], ["P", "2e", 0.2324, 0.25, 0.4141], ["P", "2e", 0.2661, 0.25, 0.7518], ["P", "2e", 0.7667, 0.25, 0.9229]], "relaxed_in": "r²SCAN", "starting_structure": "a calculated one from the Alexandria database"}, "ground_state": {"method": "r²SCAN", "program": "our DFT code", "energy_above_hull_meV_per_atom": 41, "magnetic_order": "antiferromagnetic"}, "notes_on_the_results": {"notes": ["Within 1.5 eV of the Fermi level the density of states, per eV and atom and averaged over about 0.1 eV, is highest (1.05) at −0.80 eV. Within 1.5 eV of the Fermi level it is lowest (0.53) at +0.05 eV.", "The remaining notes are on the crystal's structure and ground state.", "Another structure of this formula, one from the Materials Project in space group Pnma, lies 25 meV per atom below the crystal."]}, "run_times": {"this_property": ["Our DFT code, r²SCAN single point with density of states (36 atoms, 160 k-points, 882-point k-mesh for the density of states, spin-polarised): 19 min on 16 vCPUs (Intel Xeon)."]}}